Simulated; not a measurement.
{"formula": "Li2Mo2O5(SeO3)2", "space_group": "Pmn2_1", "property": "a calculation that gave no result", "of": "the gap in a hybrid made for molecules, with unscreened exchange at long range", "method": {"name": "a long-range corrected hybrid, starting from the crystal as relaxed in r²SCAN", "program": "The DFT code for the ground state", "settings": {"hybrid": "LC-wPBE"}, "in_general": "CAM-B3LYP (Yanai et al., 2004) and LC-ωPBE (Vydrov and Scuseria, 2006) lack a crystal's screening. Spin–orbit coupling and zero-point motion are left out. Allowing for those, in our tests CAM-B3LYP's gaps were 1 to 3 eV too wide in semiconductors and main-group oxides, and LC-ωPBE's 4 to 5, reaching 5 and 7 with partly filled d shells. CAM-B3LYP was within about 1 eV in alkali halides and alkaline-earth fluorides. The DFT code gives the levels and the moments. Our own scripts find the band edges, taking levels between the k-mesh's points from a like hybrid of shorter range."}, "notes": ["Its times may leave out other runs that it had begun."], "structure": {"cell": {"a": 8.288, "b": 16.69, "c": 19.266}, "sites": [["Li", "2a", 0, 0.0037, 0], ["Li", "2a", 0, 0.015, 0.4855], ["Li", "2a", 0, 0.4933, 0.2531], ["Li", "2a", 0, 0.4986, 0.732], ["Li", "4b", 0.2256, 0.3391, 0.4943], ["Li", "4b", 0.2266, 0.1652, 0.2415], ["Li", "4b", 0.2319, 0.6729, 0.4866], ["Li", "4b", 0.2318, 0.8369, 0.245], ["Mo", "4b", 0.2017, 0.8621, 0.5709], ["Mo", "4b", 0.2029, 0.8431, 0.0628], ["Mo", "4b", 0.204, 0.0017, 0.8456], ["Mo", "4b", 0.2047, 0.6481, 0.8163], ["Mo", "4b", 0.2065, 0.489, 0.0949], ["Mo", "4b", 0.2073, 0.3504, 0.813], ["Se", "2a", 0, 0.0103, 0.2221], ["Se", "2a", 0, 0.1718, 0.8798], ["Se", "2a", 0, 0.2364, 0.3898], ["Se", "2a", 0, 0.2633, 0.6381], ["Se", "2a", 0, 0.2664, 0.1146], ["Se", "2a", 0, 0.4649, 0.9268], ["Se", "2a", 0, 0.5189, 0.4684], ["Se", "2a", 0, 0.6575, 0.1242], ["Se", "2a", 0, 0.7057, 0.6758], ["Se", "2a", 0, 0.7813, 0.3683], ["Se", "2a", 0, 0.7994, 0.9196], ["Se", "2a", 0, 0.9838, 0.678], ["O", "2a", 0, 0.0048, 0.7649], ["O", "2a", 0, 0.0069, 0.8964], ["O", "2a", 0, 0.1029, 0.2505], ["O", "2a", 0, 0.1818, 0.6839], ["O", "2a", 0, 0.2676, 0.8486], ["O", "2a", 0, 0.274, 0.0308], ["O", "2a", 0, 0.3121, 0.4442], ["O", "2a", 0, 0.4009, 0.7913], ["O", "2a", 0, 0.4798, 0.0143], ["O", "2a", 0, 0.4917, 0.1433], ["O", "2a", 0, 0.5999, 0.7867], ["O", "2a", 0, 0.6135, 0.4907], ["O", "2a", 0, 0.7253, 0.8592], ["O", "2a", 0, 0.7526, 0.0929], ["O", "2a", 0, 0.7873, 0.6228], ["O", "2a", 0, 0.8029, 0.2856], ["O", "2a", 0, 0.891, 0.0327], ["O", "2a", 0, 0.916, 0.5505], ["O", "4b", 0.155, 0.1961, 0.1338], ["O", "4b", 0.1552, 0.2491, 0.5757], ["O", "4b", 0.1558, 0.2573, 0.3307], ["O", "4b", 0.1566, 0.7285, 0.7302], ["O", "4b", 0.1564, 0.4748, 0.5171], ["O", "4b", 0.1558, 0.6152, 0.0787], ["O", "4b", 0.1578, 0.9637, 0.2683], ["O", "4b", 0.1596, 0.4004, 0.9177], ["O", "4b", 0.159, 0.7116, 0.378], ["O", "4b", 0.1603, 0.1322, 0.8352], ["O", "4b", 0.1624, 0.9196, 0.6726], ["O", "4b", 0.1628, 0.7711, 0.9695], ["O", "4b", 0.1685, 0.9847, 0.4139], ["O", "4b", 0.168, 0.0906, 0.5249], ["O", "4b", 0.1693, 0.4108, 0.2687], ["O", "4b", 0.1698, 0.066, 0.0406], ["O", "4b", 0.1689, 0.5718, 0.2926], ["O", "4b", 0.1721, 0.4924, 0.6647], ["O", "4b", 0.1987, 0.8716, 0.1483], ["O", "4b", 0.2004, 0.7904, 0.5071], ["O", "4b", 0.2163, 0.9012, 0.8287], ["O", "4b", 0.222, 0.6112, 0.899], ["O", "4b", 0.2351, 0.2868, 0.7438], ["O", "4b", 0.2371, 0.3885, 0.08]], "relaxed_in": "r²SCAN", "starting_structure": "a measured one from the Crystallography Open Database"}, "notes_on_the_results": {"notes": ["For this cell, the quick way to the hybrid's levels needs more memory than its run had here, and the other way might outlast the hours that it's given."]}, "run_times": {"this_calculation": ["The DFT code, check of an input that wasn't run, unfinished: 12 s on 32 vCPUs (AMD EPYC)."]}}